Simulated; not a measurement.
{"material": "amorphous Ta₂O₅ on SiGe", "family": "amorphous insulators on silicon, germanium and other cubic channels", "design": {"channel": "SiGe", "host": "Ta", "guest": null, "share": 0.1, "nitrogen": 0}, "what": "one periodic stack of amorphous Ta₂O₅ and SiGe(001), with two interfaces", "formula": "Ta32Ge44O96Si44", "method": "A stack is periodic, with two abrupt interfaces on SiGe(001), and has no native oxide, interlayer, hydrogen or fixed charge. The insulator has just enough extra anions to take the electrons of the faces' cut bonds. The channel is an unstrained, ordered cell of eight atoms, and not a random alloy. The insulator was melted and quenched between the faces by the learned potential PET-MAD, with every mass set to 25 u, under restraints that keep the channel whole, its back bonds free of anions, the anions apart and the film unpolarised. Then r²SCAN relaxed it for up to about eight steps at one k-point, with the channel's inner planes held, and lined up the two sides by the potentials at their atoms. The insulator's edges are medians over 6 cells of the glass alone, which PET-MAD quenched and r²SCAN relaxed. They are from PBE0 with 1/ε∞ of exact exchange, in one snapshot of PET-MAD's zero-point and 300 K vibrations. The channel's edges are HSE06's at r²SCAN's lattice, with the valence edge raised as spin–orbit coupling raises r²SCAN's. The code is our DFT code, but for the channel's lattice and spin–orbit shift and the glass's ε∞, which are VASP's.", "check_against_measurements": {"summary": "This method failed its check, against internal photoemission from one group on 12 channels and photoemission from seven groups on silicon. Between channels, a change in the insulator's conduction edge over the channel's valence edge was 0.68 eV off (root mean square), where 0.5 was allowed and predicting no change gives 0.70. A change of insulator was 0.69 eV off for electrons, against 0.64, and 0.87 for holes, against 0.92. Without silica, both were about twice as far off as predicting no change. Against internal photoemission, the conduction edges of insulators other than silica lay 0.5 eV too low on silicon, on average, and 0.5 eV too high on germanium. Barriers for holes were 0.7 eV too high on average, and Al₂O₃'s and HfO₂'s on silicon 0.9 to 2.3 eV too high. Nine of the alloy channels weren't compared, SiGe among them. The channel's gap, which the barrier for electrons subtracts, is unchecked, as are the density, the permittivity and the bonds.", "properties": {}}, "caveats": ["The potential feels no long-range field, and it sets where the ions near the interface end up, and so the interface's dipole. Melting eight pairs again in r²SCAN moved their mean barriers by up to 0.7 eV, and the standard errors leave that out.", "A stack has a gap if r²SCAN gives it over 0.3 eV at its one k-point. The others are averaged in, and the mean is unsound if they are the majority.", "By our own rule, a cell is partly crystallised if its cations' strongest Bragg peak is over half a perfect crystal's. Glassy ones have 0.15 to 0.4 of it, and some lie between.", "The hybrid's gaps of these glasses can miss those of real films by about 2 eV either way. Silica's is 9.9 eV against a measured 8.9 (Afanas'ev and Stesmans, 2000)."], "this_stack": {"electron_barrier_ev": 0.637, "hole_barrier_ev": 4.162, "r2scan_gap_at_one_k_point_ev": 0.569}, "mean_of_all_stacks": {"electron_barrier_ev": 0.824, "hole_barrier_ev": 3.975, "percent_with_a_gap": 80.0}, "partly_crystallised": false, "strongest_bragg_peak_of_the_cations": 0.27, "mean_atom_of_the_channel_faces": {"bonds_to_insulator_anions": 2.125, "bonds_to_insulator_cations": 0.062, "bonds_along_the_face": 0.0, "share_with_under_four_bonds": 0.0}, "largest_force_left_ev_angstrom": 0.075, "quench_ps": 13.8, "structure_from_learned_potential": {"lattice_angstrom": [[11.106, 0.0, 0.0], [0.0, 11.106, 0.0], [0.0, 0.0, 32.247]], "sites_fractional": [["Si", 0.0167, 0.0265, 0.4319], ["Ge", 0.2324, 0.2247, 0.4289], ["Si", 0.9727, 0.4769, 0.4328], ["Ge", 0.2802, 0.7812, 0.43], ["Si", 0.4989, 0.9711, 0.4493], ["Ge", 0.7632, 0.274, 0.4274], ["Si", 0.5153, 0.5164, 0.4295], ["Ge", 0.7167, 0.7261, 0.4221], ["Si", 0.1156, 0.3732, 0.3897], ["Ge", 0.3902, 0.1098, 0.3906], ["Si", 0.123, 0.8844, 0.3894], ["Ge", 0.3776, 0.6251, 0.3875], ["Si", 0.6152, 0.378, 0.3858], ["Ge", 0.8787, 0.1261, 0.3873], ["Si", 0.6048, 0.8843, 0.3882], ["Ge", 0.8804, 0.6206, 0.387], ["Si", 0.0021, 0.2504, 0.3442], ["Ge", 0.2496, 0.0046, 0.3448], ["Si", 0.0057, 0.7514, 0.3462], ["Ge", 0.2428, 0.4992, 0.3464], ["Si", 0.4986, 0.2455, 0.3451], ["Ge", 0.7442, 0.9993, 0.3462], ["Si", 0.5005, 0.7507, 0.344], ["Ge", 0.7468, 0.5, 0.3437], ["Si", 0.1223, 0.125, 0.3014], ["Ge", 0.3778, 0.375, 0.3014], ["Si", 0.1223, 0.625, 0.3014], ["Ge", 0.3778, 0.875, 0.3014], ["Si", 0.6223, 0.125, 0.3014], ["Ge", 0.8778, 0.375, 0.3014], ["Si", 0.6223, 0.625, 0.3014], ["Ge", 0.8778, 0.875, 0.3014], ["Si", 0.0027, 0.0, 0.2583], ["Ge", 0.2472, 0.25, 0.2583], ["Si", 0.0027, 0.5, 0.2583], ["Ge", 0.2472, 0.75, 0.2583], ["Si", 0.5027, 0.0, 0.2583], ["Ge", 0.7472, 0.25, 0.2583], ["Si", 0.5027, 0.5, 0.2583], ["Ge", 0.7472, 0.75, 0.2583], ["Si", 0.1223, 0.375, 0.2153], ["Ge", 0.3778, 0.125, 0.2153], ["Si", 0.1223, 0.875, 0.2153], ["Ge", 0.3778, 0.625, 0.2153], ["Si", 0.6223, 0.375, 0.2153], ["Ge", 0.8778, 0.125, 0.2153], ["Si", 0.6223, 0.875, 0.2153], ["Ge", 0.8778, 0.625, 0.2153], ["Si", 0.0027, 0.25, 0.1722], ["Ge", 0.2472, 0.0, 0.1722], ["Si", 0.0027, 0.75, 0.1722], ["Ge", 0.2472, 0.5, 0.1722], ["Si", 0.5027, 0.25, 0.1722], ["Ge", 0.7472, 0.0, 0.1722], ["Si", 0.5027, 0.75, 0.1722], ["Ge", 0.7472, 0.5, 0.1722], ["Si", 0.1223, 0.125, 0.1292], ["Ge", 0.3778, 0.375, 0.1292], ["Si", 0.1223, 0.625, 0.1292], ["Ge", 0.3778, 0.875, 0.1292], ["Si", 0.6223, 0.125, 0.1292], ["Ge", 0.8778, 0.375, 0.1292], ["Si", 0.6223, 0.625, 0.1292], ["Ge", 0.8778, 0.875, 0.1292], ["Si", 0.0112, 0.9924, 0.0875], ["Ge", 0.2479, 0.2487, 0.0875], ["Si", 0.9996, 0.5055, 0.0859], ["Ge", 0.2465, 0.7504, 0.084], ["Si", 0.5021, 0.0035, 0.0867], ["Ge", 0.744, 0.249, 0.0839], ["Si", 0.5065, 0.4971, 0.0863], ["Ge", 0.7532, 0.7476, 0.0839], ["Si", 0.1136, 0.3722, 0.0469], ["Ge", 0.4048, 0.1549, 0.0459], ["Si", 0.1285, 0.8795, 0.0385], ["Ge", 0.3853, 0.6251, 0.0449], ["Si", 0.6168, 0.3747, 0.0385], ["Ge", 0.8863, 0.1181, 0.0484], ["Si", 0.6224, 0.8788, 0.0442], ["Ge", 0.8957, 0.6321, 0.0371], ["Si", 0.017, 0.227, 0.0048], ["Ge", 0.2496, 0.0455, 0.0084], ["Si", 0.9944, 0.7799, 0.9894], ["Ge", 0.2584, 0.4822, 0.0084], ["Si", 0.4899, 0.3365, 0.9795], ["Ge", 0.7794, 0.9779, 0.0042], ["Si", 0.5232, 0.7362, 0.0031], ["Ge", 0.7376, 0.5248, 0.9981], ["O", 0.4462, 0.6099, 0.7058], ["O", 0.9046, 0.1432, 0.8029], ["O", 0.7942, 0.8948, 0.5578], ["O", 0.3151, 0.6603, 0.6338], ["Ta", 0.8616, 0.8599, 0.5057], ["O", 0.5568, 0.6652, 0.9031], ["O", 0.2367, 0.514, 0.5178], ["O", 0.2659, 0.0462, 0.7143], ["Ta", 0.7594, 0.1197, 0.8374], ["O", 0.2731, 0.2928, 0.4768], ["O", 0.4756, 0.1018, 0.6907], ["O", 0.9148, 0.0483, 0.6092], ["O", 0.3801, 0.2185, 0.8818], ["O", 0.2868, 0.3129, 0.564], ["Ta", 0.8818, 0.135, 0.9228], ["O", 0.6154, 0.3578, 0.6116], ["O", 0.0619, 0.9159, 0.6799], ["Ta", 0.5401, 0.2345, 0.6509], ["Ta", 0.6321, 0.5161, 0.9045], ["Ta", 0.4572, 0.8146, 0.9031], ["Ta", 0.0532, 0.0537, 0.6442], ["O", 0.7069, 0.2676, 0.8113], ["Ta", 0.9117, 0.5794, 0.8414], ["O", 0.9378, 0.9777, 0.4722], ["Ta", 0.424, 0.0943, 0.9205], ["O", 0.4452, 0.0874, 0.4767], ["O", 0.4735, 0.9493, 0.7592], ["O", 0.8167, 0.0069, 0.7235], ["O", 0.1781, 0.5664, 0.9684], ["O", 0.4838, 0.7009, 0.7824], ["O", 0.9649, 0.4206, 0.8263], ["O", 0.1972, 0.3232, 0.6802], ["O", 0.1988, 0.3361, 0.8396], ["Ta", 0.1823, 0.3653, 0.734], ["O", 0.5186, 0.8261, 0.8485], ["Ta", 0.364, 0.382, 0.5145], ["O", 0.543, 0.4409, 0.9501], ["O", 0.5886, 0.8052, 0.6964], ["O", 0.2391, 0.8892, 0.7853], ["Ta", 0.9718, 0.875, 0.8918], ["O", 0.5908, 0.4643, 0.7613], ["O", 0.1646, 0.454, 0.6149], ["Ta", 0.9914, 0.6336, 0.7282], ["O", 0.7583, 0.5334, 0.8604], ["O", 0.0497, 0.6378, 0.6675], ["Ta", 0.5068, 0.4852, 0.6091], ["O", 0.1259, 0.1068, 0.8383], ["O", 0.2132, 0.9927, 0.6282], ["O", 0.4523, 0.4977, 0.5567], ["O", 0.2889, 0.4937, 0.8979], ["O", 0.6536, 0.0785, 0.5572], ["O", 0.531, 0.4143, 0.8723], ["O", 0.1171, 0.1934, 0.6151], ["O", 0.4962, 0.2693, 0.5246], ["Ta", 0.9308, 0.128, 0.7422], ["O", 0.2762, 0.5035, 0.7449], ["Ta", 0.2473, 0.2968, 0.6193], ["O", 0.6264, 0.9768, 0.4767], ["O", 0.763, 0.0643, 0.9586], ["O", 0.87, 0.3817, 0.447], ["Ta", 0.7486, 0.8526, 0.707], ["Ta", 0.36, 0.383, 0.8614], ["O", 0.3464, 0.3658, 0.9845], ["O", 0.46, 0.893, 0.6322], ["O", 0.501, 0.2048, 0.9566], ["O", 0.9634, 0.2306, 0.879], ["Ta", 0.0472, 0.2665, 0.8294], ["O", 0.748, 0.8988, 0.6469], ["O", 0.1139, 0.6695, 0.5714], ["O", 0.4007, 0.863, 0.4537], ["Ta", 0.1236, 0.6333, 0.5114], ["O", 0.0465, 0.9991, 0.7544], ["Ta", 0.1821, 0.6227, 0.914], ["O", 0.705, 0.2199, 0.4759], ["Ta", 0.7513, 0.0075, 0.6029], ["Ta", 0.5676, 0.8603, 0.7935], ["O", 0.3182, 0.8422, 0.6914], ["Ta", 0.453, 0.7367, 0.6672], ["O", 0.1332, 0.1469, 0.9931], ["O", 0.4521, 0.4616, 0.4699], ["O", 0.1061, 0.8746, 0.86], ["O", 0.7659, 0.7659, 0.4735], ["O", 0.7328, 0.1792, 0.8905], ["O", 0.8628, 0.9956, 0.8697], ["O", 0.0055, 0.1517, 0.6885], ["O", 0.1171, 0.7352, 0.7399], ["O", 0.8523, 0.7213, 0.7056], ["O", 0.9966, 0.01, 0.9313], ["O", 0.3412, 0.9622, 0.8798], ["Ta", 0.6615, 0.3077, 0.756], ["O", 0.0613, 0.5855, 0.876], ["O", 0.377, 0.1676, 0.6284], ["O", 0.0365, 0.4737, 0.7298], ["O", 0.2094, 0.7358, 0.478], ["O", 0.5508, 0.1846, 0.7622], ["O", 0.6338, 0.6493, 0.9908], ["O", 0.2981, 0.7374, 0.8997], ["O", 0.0696, 0.2554, 0.7653], ["O", 0.0482, 0.7593, 0.9404], ["O", 0.8722, 0.8584, 0.9817], ["Ta", 0.1578, 0.6148, 0.6242], ["O", 0.8898, 0.741, 0.8693], ["O", 0.3906, 0.465, 0.8118], ["O", 0.6627, 0.1277, 0.6349], ["O", 0.8141, 0.2604, 0.7354], ["O", 0.9843, 0.7584, 0.5155], ["O", 0.7657, 0.5034, 0.9437], ["O", 0.922, 0.6319, 0.7853], ["O", 0.4039, 0.3888, 0.6416], ["O", 0.7109, 0.823, 0.7653], ["O", 0.1179, 0.1204, 0.4477], ["Ta", 0.4413, 0.5515, 0.7623], ["O", 0.5526, 0.6377, 0.6296], ["Ta", 0.2345, 0.985, 0.8341], ["Ta", 0.3573, 0.999, 0.6586], ["Ta", 0.1659, 0.9007, 0.7305], ["O", 0.5976, 0.3115, 0.6967], ["O", 0.4551, 0.7906, 0.963], ["O", 0.9383, 0.2507, 0.9628], ["O", 0.3458, 0.0913, 0.8062], ["Ta", 0.5899, 0.1367, 0.5068], ["O", 0.3096, 0.0345, 0.9562], ["Ta", 0.3985, 0.1167, 0.7517], ["O", 0.024, 0.5437, 0.4744], ["O", 0.6204, 0.6106, 0.4416], ["O", 0.5373, 0.9694, 0.9167], ["O", 0.6507, 0.0071, 0.8178], ["O", 0.3204, 0.2673, 0.7495]]}, "structure_after_r2scan": {"lattice_angstrom": [[11.106, 0.0, 0.0], [0.0, 11.106, 0.0], [0.0, 0.0, 32.247]], "sites_fractional": [["Si", 0.0225, 0.0234, 0.4303], ["Ge", 0.2341, 0.2225, 0.4268], ["Si", 0.9763, 0.4701, 0.4309], ["Ge", 0.2844, 0.78, 0.4287], ["Si", 0.4978, 0.9751, 0.4445], ["Ge", 0.7663, 0.271, 0.4269], ["Si", 0.5207, 0.514, 0.4279], ["Ge", 0.7207, 0.7213, 0.4218], ["Si", 0.1183, 0.3691, 0.3885], ["Ge", 0.3925, 0.1104, 0.3905], ["Si", 0.1264, 0.8795, 0.3891], ["Ge", 0.3798, 0.6235, 0.3873], ["Si", 0.6189, 0.3735, 0.3855], ["Ge", 0.8792, 0.1225, 0.3874], ["Si", 0.6102, 0.8774, 0.3884], ["Ge", 0.8842, 0.6191, 0.3876], ["Si", 0.0008, 0.2486, 0.3436], ["Ge", 0.2507, 0.004, 0.3446], ["Si", 0.0057, 0.7505, 0.3456], ["Ge", 0.2438, 0.4985, 0.3457], ["Si", 0.4984, 0.2451, 0.3445], ["Ge", 0.7439, 0.9966, 0.3455], ["Si", 0.5013, 0.7499, 0.3434], ["Ge", 0.7479, 0.4995, 0.3437], ["Si", 0.1223, 0.125, 0.3014], ["Ge", 0.3778, 0.375, 0.3014], ["Si", 0.1223, 0.625, 0.3014], ["Ge", 0.3778, 0.875, 0.3014], ["Si", 0.6223, 0.125, 0.3014], ["Ge", 0.8778, 0.375, 0.3014], ["Si", 0.6223, 0.625, 0.3014], ["Ge", 0.8778, 0.875, 0.3014], ["Si", 0.0027, 0.0, 0.2583], ["Ge", 0.2472, 0.25, 0.2583], ["Si", 0.0027, 0.5, 0.2583], ["Ge", 0.2472, 0.75, 0.2583], ["Si", 0.5027, 0.0, 0.2583], ["Ge", 0.7472, 0.25, 0.2583], ["Si", 0.5027, 0.5, 0.2583], ["Ge", 0.7472, 0.75, 0.2583], ["Si", 0.1223, 0.375, 0.2153], ["Ge", 0.3778, 0.125, 0.2153], ["Si", 0.1223, 0.875, 0.2153], ["Ge", 0.3778, 0.625, 0.2153], ["Si", 0.6223, 0.375, 0.2153], ["Ge", 0.8778, 0.125, 0.2153], ["Si", 0.6223, 0.875, 0.2153], ["Ge", 0.8778, 0.625, 0.2153], ["Si", 0.0027, 0.25, 0.1722], ["Ge", 0.2472, 0.0, 0.1722], ["Si", 0.0027, 0.75, 0.1722], ["Ge", 0.2472, 0.5, 0.1722], ["Si", 0.5027, 0.25, 0.1722], ["Ge", 0.7472, 0.0, 0.1722], ["Si", 0.5027, 0.75, 0.1722], ["Ge", 0.7472, 0.5, 0.1722], ["Si", 0.1223, 0.125, 0.1292], ["Ge", 0.3778, 0.375, 0.1292], ["Si", 0.1223, 0.625, 0.1292], ["Ge", 0.3778, 0.875, 0.1292], ["Si", 0.6223, 0.125, 0.1292], ["Ge", 0.8778, 0.375, 0.1292], ["Si", 0.6223, 0.625, 0.1292], ["Ge", 0.8778, 0.875, 0.1292], ["Si", 0.0087, 0.9947, 0.0873], ["Ge", 0.2476, 0.2482, 0.0875], ["Si", 0.9985, 0.5057, 0.0859], ["Ge", 0.245, 0.7516, 0.0844], ["Si", 0.4987, 0.0054, 0.0871], ["Ge", 0.7422, 0.2506, 0.0842], ["Si", 0.5043, 0.4987, 0.0862], ["Ge", 0.7527, 0.7483, 0.0839], ["Si", 0.1124, 0.372, 0.0469], ["Ge", 0.4077, 0.1584, 0.0451], ["Si", 0.1285, 0.8817, 0.0379], ["Ge", 0.3831, 0.6274, 0.0443], ["Si", 0.6148, 0.3763, 0.0383], ["Ge", 0.8837, 0.1208, 0.0478], ["Si", 0.619, 0.8799, 0.0448], ["Ge", 0.8945, 0.632, 0.0363], ["Si", 0.0184, 0.2264, 0.0047], ["Ge", 0.2504, 0.0483, 0.0101], ["Si", 0.9906, 0.7828, 0.9908], ["Ge", 0.2574, 0.4813, 0.0091], ["Si", 0.4876, 0.3398, 0.9804], ["Ge", 0.7761, 0.9773, 0.0053], ["Si", 0.523, 0.7376, 0.0032], ["Ge", 0.734, 0.527, 0.9987], ["O", 0.4473, 0.6047, 0.7049], ["O", 0.9056, 0.1339, 0.8014], ["O", 0.8104, 0.8892, 0.5578], ["O", 0.3123, 0.6606, 0.6336], ["Ta", 0.8723, 0.8539, 0.5042], ["O", 0.5548, 0.6683, 0.9021], ["O", 0.2462, 0.5062, 0.5182], ["O", 0.2702, 0.0399, 0.7149], ["Ta", 0.7629, 0.1157, 0.8381], ["O", 0.2778, 0.2875, 0.4755], ["O", 0.4772, 0.0994, 0.6916], ["O", 0.9156, 0.0486, 0.6102], ["O", 0.3745, 0.2185, 0.8815], ["O", 0.2921, 0.3059, 0.563], ["Ta", 0.8786, 0.132, 0.9235], ["O", 0.6255, 0.3526, 0.6122], ["O", 0.0666, 0.913, 0.6797], ["Ta", 0.5479, 0.2294, 0.6494], ["Ta", 0.6269, 0.5172, 0.9052], ["Ta", 0.452, 0.8151, 0.9033], ["Ta", 0.056, 0.052, 0.644], ["O", 0.7124, 0.2644, 0.8106], ["Ta", 0.9082, 0.5769, 0.8409], ["O", 0.9469, 0.9729, 0.4713], ["Ta", 0.4248, 0.0977, 0.9211], ["O", 0.4486, 0.09, 0.4752], ["O", 0.4776, 0.9439, 0.7578], ["O", 0.821, 0.9988, 0.7221], ["O", 0.1758, 0.5633, 0.9679], ["O", 0.4886, 0.6956, 0.7817], ["O", 0.9613, 0.4168, 0.826], ["O", 0.2089, 0.3144, 0.6804], ["O", 0.1936, 0.335, 0.8389], ["Ta", 0.1846, 0.3593, 0.7333], ["O", 0.5095, 0.8275, 0.8473], ["Ta", 0.3716, 0.3752, 0.5118], ["O", 0.5337, 0.4478, 0.9501], ["O", 0.5897, 0.7978, 0.6956], ["O", 0.237, 0.8808, 0.7859], ["Ta", 0.9699, 0.8705, 0.8926], ["O", 0.5934, 0.4604, 0.7602], ["O", 0.1693, 0.4472, 0.6157], ["Ta", 0.9916, 0.6267, 0.7266], ["O", 0.7556, 0.5328, 0.86], ["O", 0.0486, 0.6326, 0.6661], ["Ta", 0.5165, 0.4801, 0.6073], ["O", 0.129, 0.1055, 0.8372], ["O", 0.2174, 0.9905, 0.6292], ["O", 0.4626, 0.4905, 0.5553], ["O", 0.2849, 0.4921, 0.8966], ["O", 0.6559, 0.0664, 0.5569], ["O", 0.5269, 0.414, 0.8725], ["O", 0.1219, 0.1896, 0.6148], ["O", 0.5005, 0.2635, 0.5245], ["Ta", 0.932, 0.1193, 0.7414], ["O", 0.2796, 0.4961, 0.7436], ["Ta", 0.254, 0.2921, 0.6175], ["O", 0.6254, 0.9765, 0.474], ["O", 0.7601, 0.0641, 0.9589], ["O", 0.872, 0.3791, 0.4468], ["Ta", 0.7492, 0.8439, 0.7061], ["Ta", 0.3571, 0.3813, 0.8608], ["O", 0.3426, 0.3652, 0.984], ["O", 0.4609, 0.8886, 0.6328], ["O", 0.5033, 0.2103, 0.9555], ["O", 0.9512, 0.2205, 0.8751], ["Ta", 0.0438, 0.2634, 0.8277], ["O", 0.7496, 0.89, 0.6458], ["O", 0.1151, 0.6596, 0.57], ["O", 0.398, 0.8683, 0.4525], ["Ta", 0.1313, 0.6236, 0.5093], ["O", 0.0511, 0.9945, 0.7538], ["Ta", 0.178, 0.6191, 0.9141], ["O", 0.7084, 0.2161, 0.4755], ["Ta", 0.7557, 0.9975, 0.6012], ["Ta", 0.5696, 0.8585, 0.7935], ["O", 0.3208, 0.8374, 0.6924], ["Ta", 0.4528, 0.7306, 0.6661], ["O", 0.1338, 0.1468, 0.9922], ["O", 0.458, 0.4572, 0.4687], ["O", 0.1038, 0.8722, 0.8605], ["O", 0.769, 0.7666, 0.4733], ["O", 0.7274, 0.1744, 0.8903], ["O", 0.8596, 0.9899, 0.87], ["O", 0.0115, 0.149, 0.6886], ["O", 0.1164, 0.7285, 0.7391], ["O", 0.8495, 0.71, 0.7048], ["O", 0.9932, 0.0081, 0.9314], ["O", 0.3346, 0.9604, 0.8813], ["Ta", 0.6651, 0.3034, 0.7557], ["O", 0.0541, 0.581, 0.8769], ["O", 0.3846, 0.163, 0.6282], ["O", 0.0385, 0.4673, 0.7283], ["O", 0.2192, 0.7256, 0.4771], ["O", 0.5517, 0.1833, 0.7633], ["O", 0.6332, 0.6527, 0.989], ["O", 0.2937, 0.7355, 0.9009], ["O", 0.0675, 0.2516, 0.7649], ["O", 0.0412, 0.7589, 0.9412], ["O", 0.8675, 0.8588, 0.9819], ["Ta", 0.1574, 0.6091, 0.6228], ["O", 0.8885, 0.7393, 0.8676], ["O", 0.3898, 0.4619, 0.8109], ["O", 0.666, 0.1191, 0.6348], ["O", 0.8158, 0.2525, 0.7347], ["O", 0.9918, 0.7475, 0.5118], ["O", 0.7597, 0.501, 0.9437], ["O", 0.9232, 0.6259, 0.784], ["O", 0.4099, 0.3862, 0.6388], ["O", 0.7127, 0.8193, 0.7648], ["O", 0.1232, 0.117, 0.4466], ["Ta", 0.445, 0.5472, 0.7618], ["O", 0.5527, 0.6353, 0.6285], ["Ta", 0.2336, 0.9805, 0.8345], ["Ta", 0.3611, 0.9966, 0.6594], ["Ta", 0.1698, 0.8929, 0.7304], ["O", 0.6016, 0.3039, 0.6964], ["O", 0.4531, 0.7906, 0.9627], ["O", 0.9411, 0.2489, 0.9615], ["O", 0.3522, 0.079, 0.8065], ["Ta", 0.5943, 0.1287, 0.5054], ["O", 0.3133, 0.0388, 0.9571], ["Ta", 0.4014, 0.112, 0.752], ["O", 0.0357, 0.5319, 0.4725], ["O", 0.6243, 0.6073, 0.4423], ["O", 0.534, 0.9687, 0.9157], ["O", 0.6531, 0.0044, 0.8173], ["O", 0.3169, 0.2588, 0.7524]]}, "definitions": "The barrier for holes is the channel's valence edge less the insulator's, and that for electrons is the insulator's conduction edge less the channel's. By our own rule, the glass's valence edge passes over one filled level for every 20 anions, which in oxides usually puts it 0.2 to 0.7 eV under the highest, and with nitrogen can put it further. Its conduction edge passes over up to as many empty levels that are spread over fewer than ten atoms.", "run_times": ["r²SCAN and HSE06 on the channel's crystal in our DFT code (8 atoms): 40 s on 16 vCPUs (AMD EPYC).", "melt, quench and vibrations of the glass with PET-MAD, 6 runs (98 atoms): 900 to 1,981 s each on 4 vCPUs (AMD EPYC, Intel Xeon).", "r²SCAN relaxation of the glass in our DFT code, 6 runs (98 atoms): 135 to 507 s each on 16 vCPUs (AMD EPYC, Intel Xeon).", "levels of the glass in our DFT code, once with HSE06 and twice with dielectric-dependent PBE0, 6 runs (98 atoms): 205 to 414 s each on 16 vCPUs (AMD EPYC).", "melt and quench of the insulator on the channel with PET-MAD, 10 runs (216 atoms): 1,024 to 3,684 s each on 16 vCPUs (AMD EPYC).", "r²SCAN relaxation of the stack in our DFT code, 10 runs (216 atoms): 202 to 468 s each on 16 vCPUs (AMD EPYC, Intel Xeon)."]}